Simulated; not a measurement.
{"formula": "V6PtGa", "space_group": "Pm-3", "property": "surface energy and work function", "of": {"face": "(1 0 0)", "terminations": ["half a plane of V, with V2Pt at 1.19 Å beneath it as cut", "half a plane of V, with V2Ga at 1.20 Å beneath it as cut"]}, "method": {"name": "r²SCAN on a slab", "program": "dft"}, "notes": ["The cut leaves half of one plane on each side, and a face that ends in a whole plane can have very different values.", "The cut breaks 39.4 V–V (2.37 to 2.94 Å), 13.1 V–Ga (2.67 to 2.68 Å) and 13.1 V–Pt (2.67 Å) bonds per nm², for the two new faces together.", "The slab's two sides differ, so its energy and stress are their means, and any pair of numbers is in the order of the terminations.", "The slab is bare and stoichiometric. A learned potential (PET-OMat) chose its cut and starting positions, from which r²SCAN relaxed it, with its middle held.", "The values leave out spin–orbit coupling."], "caution": "Some of these results are doubtful; see the notes after them.", "structure": {"cell": {"a": 4.781}, "sites": [["V", "6f", 0.2484, 0, 0.5], ["Pt", "1a", 0, 0, 0], ["Ga", "1b", 0.5, 0.5, 0.5]], "relaxed_in": "r²SCAN", "starting_structure": "a calculated one from the Open Quantum Materials Database", "slab": {"atoms": 48, "thickness_A": 14.3, "surface_cell": {"a": 4.78, "b": 9.56, "gamma": 89.9}}}, "values": {"mean_surface_energy_J_per_m2": null, "work_function_eV": null}, "ground_state": {"method": "r²SCAN", "program": "dft", "energy_above_hull_meV_per_atom": 9, "magnetic_order": "antiferromagnetic", "kind_of_order_is_decided_in_this_method": false}, "notes_on_the_results": {"notes": ["The slab, or the cell that it's set against, may not have kept the crystal's state of spins and orbitals. So its figures are unreliable, and none is given as a value.", "The remaining notes are on the crystal's structure and ground state.", "The magnetic order is undecided, since the lowest states are too close to rank with confidence. DFT often gives a metal weak moments that the real one lacks, so this one's may not be real.", "In its magnetic order, a distortion strains the crystal by up to 0.2%, which is averaged out in the structure that is given."], "on_the_method": {"known_error": "None applies, since it gives no value."}}, "run_times": {"this_property": ["The learned potential PET-OMat, first guess at the structure, which DFT may not use (8 atoms): 18 s on 4 vCPUs (Intel Xeon).", "The learned potential PET-OMat, screening and relaxations of candidate slabs, 3 runs (at most 96 atoms): from 53 s (1 face) to 2.2 min (9 faces) on 16 vCPUs, summing to 4.1 min.", "r²SCAN relaxation in a fixed cell, 6 runs (spin-polarised, cell with vacuum): from 9.1 min (24 atoms, 64 k-points, 7 steps) to 71 min (64 atoms, 24 k-points, 11 steps) on 16 vCPUs, summing to 2.4 h.", "r²SCAN single point, 12 runs (spin-polarised): from 25 s (8 atoms, 1,536 k-points) to 22 min (64 atoms, 40 k-points, cell with vacuum) on 16 vCPUs, summing to 95 min.", "Together these used 64 vCPU-hours.", "These runs were for 6 cuts of its faces together."]}}